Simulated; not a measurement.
{"formula": "LuFe4Ge2", "space_group": "Pnnm", "property": "magnetic moments under pressure", "method": {"name": "r²SCAN, from cells of slightly less and more volume with the shape and atoms relaxed, at 0 K", "program": "dft", "known_error": "In our tests of r²SCAN on three strongly magnetic metals, the net moment's fall with pressure was within 12% of the measured one in two of them, but three times too small in YFe₂, and in 29 crystals whose d ln m/d ln V was 1 or more, another meta-GGA found no magnetic order in half, and typically differed by a factor of two in the rest."}, "notes": ["The remaining notes are on the crystal's structure and ground state.", "r²SCAN puts the magnetic metals Cr, Fe and Co too low in energy beside many of their compounds, so one that has been made can seem unstable, most of all where that element is among its competing phases.", "r²SCAN can give a metal moments that are too large, or that the real one lacks, and can choose the wrong order."], "values": {"log_moment_slope_with_log_volume": 0.82, "hydrostatic_bulk_modulus_GPa": 125}, "measured": ["Measured on LuFe4Ge2 (ZrFe4Si2-type, P42/mnm): bulk modulus 160 GPa (high-pressure powder x-ray diffraction)."], "structure": {"cell": {"a": 6.634, "b": 7.613, "c": 4.055}, "sites": [["Lu", "2a", 0, 0, 0], ["Fe", "4g", 0.1406, 0.3756, 0], ["Fe", "4g", 0.4375, 0.1474, 0], ["Ge", "4g", 0.2544, 0.6839, 0]], "relaxed_in": "r²SCAN", "starting_structure": "a calculated one from the Materials Project"}, "ground_state": {"method": "r²SCAN", "program": "dft", "energy_above_hull_meV_per_atom": 28, "magnetic_order": "ferromagnetic"}, "notes_on_the_results": {"notes": ["With 2% less and more volume (steps of 0.02 in ln V), and the shape and atoms relaxed, in the same magnetic order, the pressure changes by +2.61 and −2.38 GPa, which is a bulk modulus of 125 GPa. Each 1% of volume changes a by 0.43%, b by 0.37% and c by 0.20%.", "The integral of the spin density's size, which is 1.62 μB per atom, changes by −1.65% when squeezed and by +1.62% when stretched, so d ln m/d ln V is 0.82. The net moment changes by −0.154 and +0.153 μB per formula unit."]}, "run_times": {"this_property": ["r²SCAN relaxation in a fixed cell, 6 runs (14 atoms, 450 k-points, spin-polarised): from 42 s (2 steps) to 2.0 min (4 steps) on 16 vCPUs, summing to 7.7 min."]}}